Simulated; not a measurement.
{"formula": "Y6Ga2Al", "space_group": "P-62m", "property": "a calculation that gave no result", "of": {"calculation": "magnetocrystalline anisotropy", "settings": {"functional": "r2SCAN", "self-consistent": false}}, "method": {"name": "magnetocrystalline anisotropy, for the crystal as relaxed in r²SCAN", "program": "dft"}, "notes": ["The remaining notes are on the crystal's structure and ground state.", "r²SCAN can give a metal moments that are too large, or that the real one lacks, and can choose the wrong order."], "caution": "The crystal's structure or ground state is in some doubt; see the notes after the results.", "structure": {"cell": {"a": 8.055, "c": 4.349}, "sites": [["Y", "3f", 0.2643, 0, 0], ["Y", "3g", 0.5938, 0, 0.5], ["Ga", "2c", "1/3", "2/3", 0], ["Al", "1b", 0, 0, 0.5]], "relaxed_in": "r²SCAN", "starting_structure": "a calculated one from the Alexandria database"}, "ground_state": {"method": "r²SCAN", "program": "dft", "energy_above_hull_meV_per_atom": 42, "magnetic_order": "ferromagnetic"}, "notes_on_the_results": {"notes": ["The anisotropy is not settled, since the spins' response to spin–orbit coupling could not be solved.", "The remaining notes are on the crystal's structure and ground state.", "The crystal lies 42 meV per atom above another structure of this formula, one from Alexandria in space group Immm."]}, "run_times": {"this_calculation": ["r²SCAN single point with force-theorem magnetic anisotropy, stopped by an error (9 atoms, 225 k-points, spin-polarised): 46 s on 16 vCPUs (Intel Xeon)."]}}